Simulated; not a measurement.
{"material": "amorphous SiO₂/largely crystalline HfO₂ with an oxide layer of 50% Dy and 50% Ti", "family": "dipole layers between amorphous silica and largely crystalline hafnia", "design": {"dopant": "Dy", "codopant": "Ti", "share": 50}, "added_cations_1e14_per_cm2": {"Dy": 3.63, "Ti": 3.63}, "method": "Learned potentials made this structure. NEP89 quenched the two films, and PET-MAD relaxed them, and then, with every mass set to 25 u, melted the middle of the stack at 5000 K, held it at 3200 K for 4.5 ps, cooled it to 1400 K in 9 ps and then to 100 K, and relaxed it. r²SCAN in our DFT code at 500 eV (PAW, Γ point, dipole correction) then relaxed it for up to 12 steps, towards 0.12 eV/Å. Atoms tagged 0 stayed where the potentials put them, and those tagged 2 moved as one body. The undoped stacks' and crystalline oxides' values were calculated beforehand in our DFT code, with the same PAW files. A threshold shift is the vacuum step of a blank, which is the same stack with a layer of HfO₂, less this stack's. The learned potential is poor for open 4f shells, so it melted Y in place of Dy, and only the DFT relaxation tells the two apart. There Dy is trivalent, with its 4f electrons held in the core, so their levels are left out of the gap.", "check_against_measurements": "This method missed its check: for six elements, differences between mean shifts were 0.32 V off, where 0.25 was allowed and predicting no change gives 0.44. That supports a large change's direction, and not its size. The other quantities are unchecked. Measured with Dy alone, in other stacks: about −0.25 V from a 1 nm cap, of which an unknown share reached the interface (Van Elshocht et al., Journal of Vacuum Science and Technology B 27, 209, 2009). Measured with Ti alone, in other stacks: about +0.25 V for 1 nm of its oxide (Maeng et al., Applied Physics Letters 96, 082905, 2010).", "limits": "There is no silicon channel, gate metal or fixed charge, and the layer was put at the interface by hand. The potentials have no explicit long-range electrostatics. PET-MAD's energies favour large dipoles more than r²SCAN's do, so it probably exaggerates differences between layers. The slab's free faces can set its gap. The melt's height is fixed by an assumed volume for each oxide, which the added thickness mostly repeats.", "note": "This is one small glass. Its step scatters from glass to glass by 0.6 to 1.2 V, depending on the layer, so only the mean of many is a prediction. A state's shares are as our DFT code divides it among the atoms, and another division would give other shares.", "caution": "Some of these results are doubtful; see the notes after them.", "zero_of_the_shifts": "The blank only adds HfO₂ to HfO₂, which should shift nothing, yet its vacuum step lies 0.26 ± 0.05 V from that of the stack with no layer, for an unknown cause. So the zero of these shifts is unsure by about that much, and those from the blank were mostly more negative than the measured ones. This layer's mean shift is negative from the blank and positive from the stack with no layer, so the calculation doesn't show which way it moves a threshold.", "threshold_shift_of_all_cells_V": {"mean": -0.219, "standard_error": 0.068, "cells": 127, "mean_from_the_stack_with_no_layer": 0.053}, "r2SCAN": {"vacuum_step_hafnia_less_silica_eV": -1.642, "slab_gap_eV": 3.115, "highest_filled_state_shares": {"O": 0.95, "Si": 0.03, "Hf": 0.0, "Ti": 0.0, "Dy": 0.02}, "lowest_empty_state_shares": {"O": 0.23, "Si": 0.0, "Hf": 0.04, "Ti": 0.71, "Dy": 0.01}, "threshold_shift_V": 0.053, "largest_force_left_eV_per_angstrom": 0.282, "dopants": {"Dy": {"effective_coordination_number": 5.71, "oxygen_bond_angstrom": 2.262, "share_of_its_oxygens_on_Si": 0.41, "share_of_its_oxygens_on_Hf": 0.77}, "Ti": {"effective_coordination_number": 4.86, "oxygen_bond_angstrom": 1.897, "share_of_its_oxygens_on_Si": 0.3, "share_of_its_oxygens_on_Hf": 0.75}}, "Si_O_Si_bridges": 41, "oxygens_on_one_Si": 14, "O_O_bonds": 0}, "structure_from_the_learned_potentials": {"cell_angstrom": [10.5, 10.5, 29.0], "elements": "O Si O O Si O O O O O O O Si Si O O Si Si O O Si O O O O O O Si Si O Si Si O Si Si Si O Si O O O Si Si O O O O O Si Si O O Si Si O O O O O O Si O O O O Si O O O O Si O O O O Hf O O Hf O O O O O O O Hf O O O O O O Hf O O O O Hf O O O Hf Hf O O Hf Hf O O O O O O O O Hf O Hf O Hf Hf O Hf O Hf O Hf O Hf Hf O Hf O O Hf O Hf Hf O O Hf O Hf O O Ti Dy O O O O Dy Ti O O O O O Dy O O Ti Ti O Dy", "tags": "1110101000100111000001001001111110110001010111110001001000010100101100101222221122111122212121221122121111222111111212221222212121112121222112111111111111111111111111", "positions_angstrom": [[8.174, 8.1, 12.058], [1.264, 7.465, 15.472], [0.051, 1.251, 10.061], [10.174, 3.996, 5.19], [5.341, 2.57, 11.224], [6.128, 1.006, 5.667], [5.631, 1.424, 10.127], [4.032, 7.667, 8.291], [0.287, 7.834, 7.505], [8.171, 8.088, 7.855], [0.602, 6.22, 11.545], [9.475, 1.37, 5.581], [5.433, 10.312, 6.562], [3.163, 4.029, 9.483], [9.596, 9.2, 9.841], [8.842, 0.407, 11.842], [9.619, 8.668, 8.255], [2.504, 10.096, 6.823], [2.319, 4.42, 5.568], [2.261, 8.677, 6.021], [0.765, 8.012, 5.961], [6.901, 7.015, 9.899], [1.303, 0.606, 6.45], [10.314, 9.224, 5.35], [8.016, 2.292, 13.765], [5.412, 8.695, 6.244], [7.575, 3.194, 5.491], [1.116, 2.191, 13.257], [4.246, 8.194, 11.974], [2.64, 5.399, 10.106], [7.08, 7.092, 11.508], [9.26, 0.279, 10.257], [10.176, 3.96, 9.743], [4.936, 7.294, 6.987], [1.994, 6.604, 10.942], [0.602, 2.75, 10.32], [6.409, 2.52, 7.794], [6.594, 1.3, 8.855], [6.242, 6.45, 7.434], [2.047, 2.856, 9.602], [8.523, 5.543, 8.413], [8.845, 0.935, 13.357], [10.264, 0.127, 6.234], [8.069, 0.99, 9.415], [4.243, 9.291, 13.21], [6.261, 8.497, 15.582], [10.454, 3.426, 16.636], [5.604, 7.364, 12.104], [9.132, 2.937, 5.898], [0.816, 5.0, 5.822], [6.099, 10.469, 8.045], [4.084, 9.021, 10.567], [6.217, 2.586, 6.169], [9.75, 4.507, 8.287], [0.697, 3.009, 11.922], [9.269, 3.171, 7.502], [0.504, 5.069, 7.42], [4.152, 6.164, 6.11], [0.719, 6.55, 5.257], [9.674, 5.372, 18.228], [3.755, 4.588, 6.341], [1.884, 7.828, 9.873], [2.544, 9.824, 8.415], [3.454, 4.271, 7.904], [8.48, 10.327, 14.505], [7.463, 6.754, 8.427], [4.403, 3.622, 10.432], [4.684, 1.81, 12.521], [3.888, 0.28, 6.421], [4.923, 3.544, 5.842], [3.158, 8.608, 9.278], [9.679, 10.195, 7.697], [0.082, 7.926, 14.406], [2.694, 2.369, 21.79], [10.468, 2.361, 21.985], [4.098, 7.611, 22.28], [2.726, 0.612, 23.741], [7.978, 0.613, 23.742], [4.352, 8.85, 15.683], [2.071, 9.371, 18.811], [10.462, 5.858, 21.99], [7.972, 4.112, 23.756], [8.62, 2.266, 18.376], [8.2, 9.345, 17.555], [3.507, 0.277, 15.198], [0.99, 5.906, 15.86], [9.345, 4.108, 22.281], [2.722, 4.11, 23.751], [0.288, 0.606, 23.8], [8.523, 7.216, 16.246], [2.686, 5.855, 21.793], [4.538, 4.996, 17.267], [7.936, 5.856, 21.795], [8.277, 5.816, 19.604], [7.945, 2.372, 21.795], [10.469, 9.356, 21.982], [5.163, 2.303, 18.565], [4.646, 7.793, 17.457], [1.436, 2.36, 23.373], [7.975, 7.609, 23.746], [8.911, 7.682, 20.112], [5.534, 7.616, 23.81], [4.965, 5.692, 19.077], [10.429, 3.427, 18.67], [9.154, 4.005, 20.223], [4.185, 7.385, 20.069], [4.098, 4.112, 22.28], [6.687, 2.364, 23.378], [5.215, 9.36, 21.989], [6.428, 1.954, 16.292], [1.201, 1.64, 19.352], [2.058, 0.909, 12.762], [1.843, 4.005, 18.596], [9.06, 4.946, 14.158], [4.255, 2.937, 15.653], [0.284, 7.609, 23.805], [3.147, 2.56, 19.4], [5.538, 0.612, 23.803], [9.35, 7.607, 22.278], [5.531, 4.112, 23.809], [9.399, 9.125, 15.862], [4.104, 0.614, 22.277], [2.723, 7.609, 23.748], [6.682, 5.861, 23.381], [5.219, 2.364, 21.988], [7.183, 2.528, 19.695], [5.212, 5.864, 21.994], [4.318, 9.145, 19.108], [2.693, 9.359, 21.792], [9.398, 5.362, 16.131], [5.881, 4.038, 16.034], [9.771, 0.17, 20.143], [1.435, 9.356, 23.373], [2.867, 1.959, 17.424], [7.945, 9.359, 21.793], [1.354, 10.382, 20.253], [0.281, 4.108, 23.807], [9.355, 0.608, 22.275], [6.685, 9.361, 23.375], [10.17, 0.389, 16.563], [2.817, 7.703, 15.146], [1.431, 5.856, 23.377], [7.825, 4.167, 16.468], [8.097, 9.62, 19.639], [3.022, 7.147, 12.104], [6.29, 8.845, 19.021], [7.496, 4.127, 13.135], [2.31, 3.956, 16.28], [4.03, 4.219, 20.145], [6.582, 4.531, 19.724], [4.361, 10.215, 17.325], [10.331, 1.406, 13.87], [9.588, 6.7, 12.835], [4.721, 1.556, 16.873], [3.609, 0.522, 20.132], [1.812, 3.035, 14.395], [6.842, 6.419, 18.252], [7.694, 5.651, 12.028], [6.152, 4.622, 14.191], [1.718, 0.136, 16.949], [6.681, 3.293, 11.705], [6.903, 0.644, 20.035], [6.812, 8.02, 17.272], [3.678, 0.585, 13.367], [0.815, 8.565, 16.601], [8.687, 2.007, 16.115]]}, "structure_after_r2SCAN": {"cell_angstrom": [10.5, 10.5, 29.0], "elements": "O Si O O Si O O O O O O O Si Si O O Si Si O O Si O O O O O O Si Si O Si Si O Si Si Si O Si O O O Si Si O O O O O Si Si O O Si Si O O O O O O Si O O O O Si O O O O Si O O O O Hf O O Hf O O O O O O O Hf O O O O O O Hf O O O O Hf O O O Hf Hf O O Hf Hf O O O O O O O O Hf O Hf O Hf Hf O Hf O Hf O Hf O Hf Hf O Hf O O Hf O Hf Hf O O Hf O Hf O O Ti Dy O O O O Dy Ti O O O O O Dy O O Ti Ti O Dy", "tags": "1110101000100111000001001001111110110001010111110001001000010100101100101222221122111122212121221122121111222111111212221222212121112121222112111111111111111111111111", "positions_angstrom": [[7.91, 8.115, 12.119], [0.956, 7.52, 15.54], [0.041, 1.211, 10.075], [10.174, 3.996, 5.19], [5.357, 2.632, 11.139], [6.128, 1.006, 5.667], [5.587, 1.44, 10.085], [4.032, 7.667, 8.291], [0.287, 7.834, 7.505], [8.171, 8.088, 7.855], [0.356, 6.283, 11.402], [9.475, 1.37, 5.581], [5.433, 10.312, 6.562], [3.123, 4.019, 9.469], [9.57, 9.188, 9.848], [8.751, 0.392, 11.825], [9.619, 8.668, 8.255], [2.504, 10.096, 6.823], [2.319, 4.42, 5.568], [2.261, 8.677, 6.021], [0.765, 8.012, 5.961], [6.862, 7.015, 9.883], [1.303, 0.606, 6.45], [10.314, 9.224, 5.35], [7.975, 2.314, 13.754], [5.412, 8.695, 6.244], [7.575, 3.194, 5.491], [1.033, 2.185, 13.295], [4.053, 8.081, 11.964], [2.475, 5.318, 10.13], [6.9, 7.065, 11.495], [9.231, 0.267, 10.259], [10.194, 3.927, 9.729], [4.936, 7.294, 6.987], [1.801, 6.568, 10.87], [0.607, 2.709, 10.31], [6.409, 2.52, 7.794], [6.594, 1.3, 8.855], [6.242, 6.45, 7.434], [2.068, 2.787, 9.609], [8.523, 5.543, 8.413], [8.761, 0.924, 13.339], [10.264, 0.127, 6.234], [8.062, 1.0, 9.412], [4.11, 9.151, 13.212], [6.072, 8.606, 15.636], [10.146, 3.401, 16.646], [5.374, 7.185, 12.008], [9.132, 2.937, 5.898], [0.816, 5.0, 5.822], [6.099, 10.469, 8.045], [3.939, 8.983, 10.602], [6.217, 2.586, 6.169], [9.75, 4.507, 8.287], [0.685, 2.956, 11.913], [9.269, 3.171, 7.502], [0.504, 5.069, 7.42], [4.152, 6.164, 6.11], [0.719, 6.55, 5.257], [9.347, 5.293, 18.242], [3.755, 4.588, 6.341], [1.814, 7.763, 9.768], [2.544, 9.824, 8.415], [3.454, 4.271, 7.904], [8.267, 10.363, 14.48], [7.463, 6.754, 8.427], [4.414, 3.704, 10.392], [4.694, 1.868, 12.427], [3.888, 0.28, 6.421], [4.923, 3.544, 5.842], [3.1, 8.571, 9.253], [9.679, 10.195, 7.697], [-0.233, 7.917, 14.461], [2.375, 2.255, 21.835], [10.15, 2.247, 22.03], [3.779, 7.497, 22.325], [2.408, 0.498, 23.786], [7.659, 0.499, 23.786], [4.13, 8.881, 15.601], [1.653, 9.149, 18.967], [10.143, 5.744, 22.034], [7.653, 3.998, 23.8], [8.244, 2.236, 18.39], [7.95, 9.253, 17.638], [4.079, 0.414, 14.998], [0.733, 5.957, 15.955], [9.026, 3.994, 22.325], [2.403, 3.996, 23.795], [-0.031, 0.492, 23.844], [8.195, 7.163, 16.296], [2.367, 5.741, 21.838], [4.292, 4.945, 17.337], [7.617, 5.741, 21.84], [7.985, 5.719, 19.659], [7.626, 2.257, 21.839], [10.15, 9.242, 22.026], [4.839, 2.129, 18.575], [4.396, 7.778, 17.361], [1.117, 2.246, 23.417], [7.656, 7.495, 23.79], [8.596, 7.582, 20.173], [5.215, 7.501, 23.855], [4.686, 5.554, 19.175], [10.074, 3.372, 18.684], [8.937, 3.959, 20.279], [3.916, 7.294, 20.058], [3.779, 3.998, 22.324], [6.368, 2.25, 23.422], [4.896, 9.246, 22.033], [6.111, 2.031, 16.306], [0.926, 1.384, 19.227], [2.128, 0.982, 12.953], [1.506, 3.86, 18.674], [8.888, 4.99, 14.146], [3.929, 3.004, 15.632], [-0.035, 7.495, 23.85], [2.878, 2.409, 19.369], [5.219, 0.498, 23.847], [9.031, 7.493, 22.322], [5.212, 3.998, 23.854], [9.054, 9.115, 15.884], [3.785, 0.5, 22.321], [2.404, 7.494, 23.792], [6.363, 5.747, 23.425], [4.9, 2.25, 22.032], [6.74, 2.375, 19.652], [4.893, 5.749, 22.039], [3.937, 9.007, 18.993], [2.374, 9.245, 21.837], [9.135, 5.372, 16.135], [5.612, 4.042, 16.014], [9.457, 0.065, 20.196], [1.116, 9.242, 23.417], [2.557, 1.948, 17.334], [7.626, 9.245, 21.838], [1.046, 10.236, 20.369], [-0.038, 3.993, 23.851], [9.036, 0.494, 22.32], [6.366, 9.246, 23.419], [9.77, 0.384, 16.612], [2.475, 7.856, 15.155], [1.112, 5.742, 23.421], [7.548, 4.192, 16.437], [7.79, 9.513, 19.694], [2.777, 7.105, 12.086], [5.919, 8.936, 18.951], [7.379, 4.129, 13.137], [1.973, 3.972, 16.343], [3.736, 4.055, 20.182], [6.31, 4.413, 19.775], [3.618, 10.138, 17.208], [10.282, 1.278, 13.804], [9.409, 6.736, 12.799], [4.339, 1.527, 16.661], [3.268, 0.391, 20.14], [1.505, 3.165, 14.435], [6.509, 6.422, 18.41], [7.55, 5.651, 12.028], [5.963, 4.533, 14.14], [1.259, 0.124, 17.288], [6.728, 3.279, 11.62], [6.638, 0.533, 20.159], [6.516, 7.976, 17.309], [3.809, 0.546, 13.205], [0.446, 8.588, 16.668], [8.366, 2.012, 16.109]]}, "notes_on_the_results": {"known_limit": "Where our DFT code holds a lanthanide's 4f shell in the core, it uses pslibrary's PAW files with an added f projector. That projector was set by agreement with VASP, so a repeat in VASP isn't wholly independent. "}, "run_times": ["melt and quench of 2 cells with the learned potential PET-MAD, 64 runs (166 atoms): 2,446 to 5,198 s each on 4 vCPUs (AMD EPYC, Intel Xeon).", "r²SCAN relaxation in our DFT code, 127 runs (166 atoms): 114 to 1,018 s each on 16 vCPUs (AMD EPYC, Intel Xeon).", "HSE06 single point in our DFT code, 4 runs (166 atoms): 541 to 1,932 s each on 16 vCPUs (AMD EPYC, Intel Xeon)."]}